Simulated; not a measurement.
{"formula": "Ca2Zn4In3Al", "space_group": "P-4m2", "property": "plasma frequency and Fermi velocity", "method": {"name": "r²SCAN", "program": "The DFT code and BoltzTraP2 26.3.1", "known_error": "In our tests on 28 metals, its plasma frequencies missed the measured ones by 13% in the median and were mostly too high, most of all in the magnets Fe and FeSn, at 1.7 and 2.6 times the measured."}, "notes": ["BoltzTraP2 interpolated the bands from 616 irreducible k-points. The sums over the Fermi surface are at 300 K, without spin–orbit coupling. The plasma frequency is Drude's, unscreened. All electrons are taken to have one mean free path λ, which isn't calculated. Correlations that make electrons heavier are left out."], "values": {"plasma_frequency_eV": 5.8, "rms_fermi_velocity_1e5_m_per_s": 8.77, "resistivity_times_mean_free_path_1e-16_ohm_m2": 13.3, "lowest_plasma_frequency_eV": 5.18, "highest_plasma_frequency_eV": 6.08, "resistivity_times_mean_free_path_along_best_axis_1e-16_ohm_m2": 12.4, "resistivity_times_mean_free_path_along_worst_axis_1e-16_ohm_m2": 15.6}, "structure": {"cell": {"a": 4.287, "c": 11.758}, "sites": [["Ca", "2g", 0, 0.5, 0.2562], ["Zn", "1a", 0, 0, 0], ["Zn", "1b", 0.5, 0.5, 0], ["Zn", "2g", 0, 0.5, 0.6379], ["In", "1c", 0.5, 0.5, 0.5], ["In", "2g", 0, 0.5, 0.8601], ["Al", "1d", 0, 0, 0.5]], "relaxed_in": "r²SCAN", "starting_structure": "a calculated one from the Alexandria database"}, "ground_state": {"method": "r²SCAN", "program": "dft", "energy_above_hull_meV_per_atom": 75, "magnetic_order": "none"}, "notes_on_the_results": {"notes": ["The plasma frequency is 6.08 eV in the ab plane and 5.18 along c, with a root mean square of 5.80. On their own k-mesh, these sums have 0.36 states per eV and atom at the Fermi level.", "The resistivity times λ is 12.4 × 10⁻¹⁶ Ω m² in the ab plane and 15.6 along c, with a harmonic mean of 13.3."]}, "run_times": {"this_property": ["r²SCAN single point with band energies (10 atoms, 196 k-points, bands at 45 k-points): 23 s on 4 vCPUs (AMD EPYC).", "r²SCAN single point with band energies, 6 runs (10 atoms, 196 k-points): from 12 s (bands at 105 k-points) to 30 s (bands at 320 k-points) on 16 vCPUs (AMD EPYC), summing to 2.2 min.", "BoltzTraP2, band interpolation and Boltzmann transport, 4 runs (10 atoms, 6 bands): from 13 s (45 irreducible k-points) to 19 s (616 irreducible k-points) on 4 vCPUs (AMD EPYC), summing to 65 s.", "Together these used 41 vCPU-minutes."]}}